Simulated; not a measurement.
{"formula": "Zr2Cu2In", "space_group": "Cmmm", "property": "Bader charges", "method": {"name": "r²SCAN, with Bader's analysis of the density", "program": "our DFT code", "known_error": "In our tests on over 100 crystals, our DFT code's and VASP's mean charges of an element differed by 0.01 e in the median, and by about 0.3 e at most, in perchlorates, where our DFT code's match a calculation with all the electrons."}, "notes": ["A Bader charge is not an oxidation state: in a salt it's usually smaller, and in an alloy it also counts how the atoms share the space.", "Our own script averages the atoms' charges, and gives any maximum of the density on a bond between two like atoms of a non-metal or metalloid to those atoms.", "Electrons between the atoms, as in an electride, count as an atom's unless the density has a maximum there."], "caution": "The crystal's structure or ground state is in some doubt; see the notes after the results.", "values": {"mean_charges_e": {"Zr": 1.36, "Cu": -0.99, "In": -0.75}, "mean_basin_volumes_Å3": {"Zr": 16.0, "Cu": 16.6, "In": 25.4}}, "structure": {"cell": {"a": 4.126, "b": 13.363, "c": 3.288}, "sites": [["Zr", "4i", 0, 0.1337, 0], ["Cu", "4j", 0, 0.3004, 0.5], ["In", "2c", 0.5, 0, 0.5]], "relaxed_in": "r²SCAN", "starting_structure": "a calculated one, made by putting other elements into a structure from the Materials Project or the Crystallography Open Database and relaxing it with the learned potential PET-OMat"}, "ground_state": {"method": "r²SCAN", "program": "our DFT code", "energy_above_hull_meV_per_atom": 46, "magnetic_order": "antiferromagnetic"}, "notes_on_the_results": {"notes": ["The remaining notes are on the crystal's structure and ground state.", "The crystal lies 46 meV per atom above another structure of this formula, one from OQMD in space group P4_2/mnm.", "DFT often gives a metal weak moments that the real one lacks, so this one's may not be real."]}, "run_times": {"this_property": ["Our DFT code, r²SCAN single point with Bader charges (10 atoms, 480 k-points, spin-polarised): 32 s on 16 vCPUs (AMD EPYC)."]}}